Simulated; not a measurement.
{"formula": "CaSe", "space_group": "Fm-3m", "property": "point defect", "of": {"defect": "Mn on Ca's site"}, "method": {"name": "HSE06 supercell at one k-point, with the atoms held where r²SCAN+rVV10 left them after a search in PBEsol, and corrected for its size", "program": "VASP 6.6.1, with our DFT code for the band gap and the permittivities, and pydefect 0.10.1 for the correction", "known_error": "Twelve levels of V to Ni in five semiconductors, none an oxide or halide, lay 0.2 eV too near the valence band on average and up to 0.75."}, "notes": ["Charges from +3 to −3 were calculated, in a supercell of 54 atoms whose images lie 12.5 Å apart. There, at one mean-value k-point, away from Γ, VASP relaxed 41 defect structures with PBEsol, and then, with r²SCAN+rVV10, the best at each charge that the defect held. A relaxation stops, often at its first step in the second functional, once it is predicted to gain under 4 meV more in the first or 8 meV in the second, and that gain is counted. One that runs out of steps may have up to 50 meV left. The size correction (after Kumagai and Oba) uses a static permittivity of 10.8.", "Where Mn has a partly filled d or f shell, its levels are less sure, since its structures and spins come from semilocal functionals, and a hybrid too can misplace such a shell.", "Only the nearest neighbours are listed, so longer bonds may be left out.", "The remaining notes are on the crystal's structure and ground state.", "The gap in r²SCAN+rVV10 is typically 20 to 30% too narrow, by our tests."], "caution": "Some of these results are doubtful; see the notes after them.", "values": {"host_band_gap_eV": 2.97, "stable_charges": [0], "transition_levels": []}, "structure": {"cell": {"a": 5.908}, "sites": [["Ca", "4a", 0, 0, 0], ["Se", "4b", 0.5, 0.5, 0.5]], "relaxed_in": "r²SCAN+rVV10", "starting_structure": "a measured one from the Crystallography Open Database"}, "ground_state": {"method": "r²SCAN+rVV10", "program": "our DFT code", "energy_above_hull_meV_per_atom": 0, "magnetic_order": "none"}, "notes_on_the_results": {"notes": ["VASP then ran HSE06 on six of the defect's structures and on the perfect cell, with the atoms held. Those are the states that were stable in r²SCAN or might become so, with any other spin that lay lowest in PBEsol but that neither of the two could hold, and the hybrid hasn't tested any other charge. The valence-band top is the perfect cell's highest level, moved by r²SCAN's step from its k-point to the true top, and the gap of 3.0 eV is HSE06's by our DFT code.", "The defect is neutral at every Fermi level, with no level found in the gap. No positive state was found to be stable in the gap (though the crossing (+1/0) lies only 0.02 eV inside the valence band). No negative state was found to be stable in the gap.", "Counting from the valence-band top, the study from r²SCAN+rVV10's energies, in the same gap, has (+1/0) at 0.22 eV.", "At a charge of 0, with five unpaired electrons and 98% of the atoms' spin on one Mn, it has 6 Se at 2.83 Å, where Ca had 6 Se at 2.95 Å.", "In HSE06 some of the charge is in a band at a charge of +3, −1 and −3, so those are left out.", "HSE06 often makes so wide a gap too narrow, by a few tenths of an eV or, in the widest, by over 2 eV, so levels may lie further from one edge or both than is given, and one just inside the true gap may be missed."]}, "run_times": {"this_property": ["Our DFT code, r²SCAN single point, 2 runs (2 atoms): 4 s (6×6×6 k-mesh) and 4 s (9×9×9 k-mesh) on 4 vCPUs (AMD EPYC).", "Our DFT code, r²SCAN single point with band energies, 2 runs (2 atoms, 6×6×6 k-mesh): 4 s (bands at 46 k-points) and 4 s (bands at 6 k-points) on 4 vCPUs (AMD EPYC).", "Our DFT code, HSE06 single point (2 atoms, 6×6×6 k-mesh): 4 s on 16 vCPUs (AMD EPYC).", "Our DFT code, r²SCAN single point with band energies (2 atoms, 7×7×7 k-mesh, bands at 4 k-points): 4 s on 4 vCPUs (AMD EPYC).", "Our DFT code, r²SCAN DFPT Γ-point phonons, permittivity and Born charges with their ground state (2 atoms, 6×6×6 k-mesh, further k-points of its own for the field's response): 11 s on 4 vCPUs (AMD EPYC).", "pydefect, finite-size charge corrections, 49 runs: 2 to 4 s each on 4 vCPUs, summing to 2.0 min.", "Its runs, timed or not, include those on the perfect crystal, and the semilocal search for the defect's structures."]}}